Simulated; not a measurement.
{"title": "On fluorinated monoclinic ZrO₂(-111), with 18.0 F per nm², AlCl(CH₃)₂ hands one CH₃ to one Zr atom that has 1 already, and leaves with one of the surface's halogen atoms", "sort": "barrier of a ligand exchange", "process": "A model of a step in thermal atomic layer etching. Materials and reagents are varied systematically, so this pair needn't be a known or workable etch.", "equation": "F* + AlCl(CH₃)₂ → CH₃* + AlFCl(CH₃)", "notation": "A star marks what is bound to the surface. Each gas is the one written molecule, though some would condense or form dimers, as those of Al and Ga do strongly.", "surface": "fluorinated monoclinic ZrO₂(-111), with 18.0 F per nm². The reacting atom is one of the top Zr atoms, chosen for its bonds to F. Before any exchange it has 5 F and 3 O as neighbours, of which 1 F is terminal. Only paths that hand the ligand to that atom were searched. It already carries 1 CH₃ in place of as many of the surface's F, in the lowest form that a search with the potential and DFT's relaxations found.", "series": [{"series": "On fluorides and fluorinated surfaces, AlCl(CH₃)₂ hands one CH₃ to a metal atom that has 1 already, and leaves with one of the surface's halogen atoms", "what_changes": "the surface", "here": "fluorinated monoclinic ZrO₂(-111), with 18.0 F per nm²"}, {"series": "On fluorinated monoclinic ZrO₂(-111), with 18.0 F per nm², AlCl(CH₃)₂ hands one CH₃ after another to one Zr atom", "what_changes": "the number that the atom has already", "here": 1}], "method": {"slab": "The slab was cut from the bulk crystal, with 3 trilayers, of which the lowest is held. Some of the top layer's O were each exchanged for two F, at places that were sought with the learned potential PET-MAD and ranked in r²SCAN+rVV10. That layer is an oxyfluoride, with about a quarter of the F below the surface. Its back has the same ending, which is held too. For this record DFT relaxed all but the 48 held atoms of the slab's 135 (Zr₃₆CH₃O₄₈F₄₇), in a periodic cell of 11.97 by 12.18 Å at 114° (1.33 nm²) that is 27.5 Å high.", "dft": "Plane-wave PAW DFT, with a cutoff of 570 eV (around which the plane waves fade out), the Γ point alone, Gaussian smearing of 0.02 eV and a dipole correction. Each gas is one molecule in a box, at the same cutoff. Structures were converged on r²SCAN+rVV10's own forces, to 0.03 eV/Å unless a doubt says otherwise, by our optimiser, in which a learned potential only chooses the next point. Each energy is then a single point with a search for lower electronic states, magnetic ones included. The values in HSE06-D3(BJ), rev-vdW-DF2, RPBE and ωB97M-V are such single points on r²SCAN+rVV10's structures, and not those methods' own minima or saddles. RPBE has no dispersion term, so can put a state that dispersion binds, as it does a large adsorbed molecule, far too high.", "search": "Paths were searched with the potential PET-MAD (PET-MAD-S 1.6, learned from r²SCAN without spin), with D3(BJ) added. From 32 choices of reacting atoms it relaxed 318 poses with the bonds half made, tried to climb from 49 of them to saddles, and drove the bonds from 30 other starts, and found 29 paths, repeats included. The choices were of these sorts: Al goes to a terminal F that isn't bonded to that Zr atom; Al goes to a bridging F of the same Zr atom; Al goes to a bridging F that isn't bonded to that Zr atom. 3 of the lowest paths were then tried in the DFT run that was kept. A path, or another reaction altogether, may exist. Where a path's products lie above its saddle, it was ranked mostly by their energy in the potential.", "zero_point_terms": "They are harmonic, from the vibrations of 13 atoms at and around the reacting bonds, with all the others held.", "warnings": "The optimiser's points go through the program's interface for dynamics, which can warn of a trajectory's energy whenever the search jumps to an unrelated structure. A real change of electronic state at a given structure shows against its single point, and is then listed as a doubt."}, "known_errors": ["This sort missed our check against the temperatures at which chlorosilanes begin to exchange Cl for F on fluoride powders, which tests only an order. Over 14 cases, the path's highest point over the free reagent in r²SCAN+rVV10 put 16 of 22 like pairs (73%) in the measured order, where the mark was 75% and chance gives 50%. No other reagent or sort of surface was tested. Si(CH₃)₄, which doesn't react, lay above SiCl₄ on 5 of the 5 fluorides that have both values, where the mark was 5 of 6. No single step's measured barrier was found.", "A search with twice the effort and another seed led DFT to a highest saddle or a product over 0.1 eV lower in 8 of 28 repeated cases (by up to 1.19 eV), and to another sort of outcome in 3. On bare oxides alone, it found a lower one in 4 of 7. A finer k-mesh changed 14 cases' energies by 0.003 eV on average (0.4% of their mean size), and by at most 0.01.", "Molecules and crystals passed our check of the changes between like cases, against measured or tabulated enthalpies, which include the vibrations that these energies lack. r²SCAN+rVV10's mean errors, with their shares of the enthalpies' mean size, were 0.17 eV (5%) for 19 sublimations of halides, 0.10 eV (9%) for 13 gaseous dimers and adducts, 0.31 eV (33%) for 9 gas reactions that each exchange two to four F for Cl (half of it from InF₃ alone) and 0.33 eV (35%) for 4 reactions that form gaseous acetylacetonates. In the first two groups its values mostly lie above the enthalpies. On r²SCAN+rVV10's structures the four shares were 4, 8, 50 and 52% in HSE06-D3(BJ); 11, 10, 39 and 46% in rev-vdW-DF2; 43, 42, 41 and 53% in RPBE; 4, 5, 35 and 24% in ωB97M-V.", "Energies are electronic ones, extrapolated to no smearing, with no zero-point, thermal or entropy terms and no spin–orbit coupling. They hold for this slab and coverage, and the slab's size wasn't varied for this case.", "No deeper bound state was searched for in this case."], "reacting_bonds": {"where_the_product's_search_began": "Al goes to a bridging F of the same Zr atom", "bonds_to_form": ["C138–Zr112", "Al136–F121"], "bonds_to_break": ["Al136–C138"], "bonds_free_to_break_or_stay": ["F121–Zr112"]}, "outcome": "No path for this step was found, so the barrier is unknown. The search ended thus: “The search hadn't ended after 540 DFT calculations.” The product is the lowest that a separate search with the potential found, relaxed by DFT.", "values": [{"quantity": "barrier", "definition": "No path was found.", "eV": null}, {"quantity": "adsorption energy", "definition": "The energy of the adsorbed complex less that of the reactants apart. It's negative where the gas binds. That state is a chemically bound adduct, with Al136–F128 formed. Only places near the reacting sites were searched.", "eV": {"r²SCAN+rVV10": -1.49, "HSE06-D3(BJ)": -1.69, "rev-vdW-DF2": -1.25, "RPBE": -0.09, "ωB97M-V": -1.54}, "agreement": "The slab's 4 methods with dispersion agree on the sign, and span 0.44 eV, or 30% of r²SCAN+rVV10's value. RPBE, without dispersion, has the same sign as r²SCAN+rVV10.", "zero_point_term_to_add_eV": {"r²SCAN+rVV10": 0.06}}, {"quantity": "reaction energy", "definition": "The energy of the products apart less that of the reactants apart. It's negative where the step releases energy.", "eV": {"r²SCAN+rVV10": 0.77, "HSE06-D3(BJ)": 0.6, "rev-vdW-DF2": 0.69, "RPBE": 0.86, "ωB97M-V": 0.77}, "agreement": "The slab's 4 methods with dispersion agree on the sign, and span 0.17 eV, or 22% of r²SCAN+rVV10's value. RPBE, without dispersion, has the same sign as r²SCAN+rVV10.", "zero_point_term_to_add_eV": {"r²SCAN+rVV10": 0.04}}], "notes": ["DFT also converged a saddle of a proposed path, at -0.01 eV from the reactants apart, which isn't on the path that is given."], "states": {"about": "All of these are r²SCAN+rVV10's, unless a key names another method. An atom's number is its place in the cell, and a bonded neighbour is any atom within about 1.3 times the sum of the covalent radii, which at a saddle can be a mere contact. Energies count from the surface before the step, with any arriving gas far away. Stiff vibrations are the harmonic ones above 1300 cm⁻¹, of the atoms around the reacting bonds alone. A slab's gap and edges are those of the whole thin slab at its k-points, surface states and underside included, so they aren't the material's own. Where a molecule has no bound empty level, its LUMO is a state of its box. The dipole is the whole cell's, and is positive where its positive end is on top.", "in_order": [{"state": "the surface before the step", "is": "a minimum", "lengths_Å": {"F121–Zr112": 2.35}, "bonded_neighbours_Å": {"Zr112": "O109 2.03, O88 2.19, O86 2.23, F102 2.20, F118 2.24, F121 2.35, F117 2.37, C132 2.21", "F121": "Zr107 2.05, Zr112 2.35"}, "bader_charges_e": {"Zr112": 2.61, "F121": -0.74}, "gap_eV": {"r²SCAN+rVV10": 2.61, "HSE06-D3(BJ)": 3.54}, "band_edges_from_the_vacuum_eV": {"r²SCAN+rVV10": {"highest_filled": -7.33, "lowest_empty": -4.72}, "HSE06-D3(BJ)": {"highest_filled": -7.98, "lowest_empty": -4.44}}, "dipole_e_Å": 0.16}, {"state": "the arriving gas", "is": "a molecule of AlC₂H₆Cl", "lengths_Å": {"Al136–C138": 1.94}, "bonded_neighbours_Å": {"Al136": "C142 1.94, C138 1.94, Cl137 2.11", "C138": "H139 1.09, H141 1.09, H140 1.09, Al136 1.94"}, "bader_charges_e": {"Al136": 2.36, "C138": -0.77}, "homo_lumo_gap_eV": {"r²SCAN+rVV10": 5.82, "HSE06-D3(BJ)": 6.49}}, {"state": "the adsorbed complex", "is": "a minimum off the path, the lowest that was found with the gas whole, which may lie at another site", "energy_eV": -1.49, "lengths_Å": {"Al136–C138": 1.94, "Al136–F128": 1.84, "Cl137–Zr103": 2.68}, "bonded_neighbours_Å": {"Zr103": "O109 1.96, O82 2.08, O91 2.31, F124 2.08, F115 2.08, F94 2.14, F100 2.45, Cl137 2.68", "F128": "Al136 1.84, Zr107 2.07", "Al136": "F128 1.84, C142 1.93, C138 1.94, Cl137 2.31", "Cl137": "Al136 2.31, Zr103 2.68", "C138": "H140 1.09, H139 1.09, H141 1.10, Al136 1.94"}, "bader_charges_e": {"Zr103": 2.73, "F128": -0.83, "Al136": 2.42, "Cl137": -0.76, "C138": -0.75, "sum over the atoms from the gas": 0.17}, "gap_eV": {"r²SCAN+rVV10": 2.01, "HSE06-D3(BJ)": 2.92}, "dipole_e_Å": 0.06, "other_bonds_since_the_reactants": "Zr103–Cl137 and F128–Al136 formed, and Zr107–F125 and Zr108–F126 parted"}, {"state": "the surface after the step", "is": "a minimum", "lengths_Å": {"C138–Zr112": 2.67}, "stiff_vibrations_per_cm": [1410, 1452, 2944, 3092, 3150], "bonded_neighbours_Å": {"Zr112": "O109 2.03, O88 2.23, O86 2.27, F102 2.21, F118 2.22, F117 2.37, C132 2.22, C138 2.67", "C138": "H141 1.09, H140 1.09, H139 1.11, Zr107 2.34, Zr112 2.67"}, "bader_charges_e": {"Zr112": 2.56, "C138": -0.59}, "gap_eV": {"r²SCAN+rVV10": 2.69, "HSE06-D3(BJ)": 3.62}, "band_edges_from_the_vacuum_eV": {"r²SCAN+rVV10": {"highest_filled": -7.39, "lowest_empty": -4.7}, "HSE06-D3(BJ)": {"highest_filled": -8.03, "lowest_empty": -4.42}}, "dipole_e_Å": 0.2, "other_bonds_since_the_reactants": "Zr107–C138 and Zr107–H139 formed, and Zr107–F125 parted"}, {"state": "the leaving gas", "is": "a molecule of AlCH₃ClF", "lengths_Å": {"Al136–F121": 1.64}, "stiff_vibrations_per_cm": [1443, 1445, 3030, 3100, 3125], "bonded_neighbours_Å": {"F121": "Al136 1.64", "Al136": "F121 1.64, C142 1.92, Cl137 2.09"}, "bader_charges_e": {"F121": -0.89, "Al136": 2.44}, "homo_lumo_gap_eV": {"r²SCAN+rVV10": 6.88, "HSE06-D3(BJ)": 7.4}}]}, "structures": {"about": "Positions in Å of the reacting groups and the atoms that hold them, with the vacuum along +z. The minima and saddles are r²SCAN+rVV10's. The slab is periodic in its plane, so two bonded atoms may be printed a cell apart.", "the surface before the step": "Zr107 7.59 1.99 14.78; Zr112 10.54 3.40 15.11; F121 8.36 3.48 15.97", "the surface after the step": "Zr107 -4.25 1.96 14.70; Zr112 -1.43 3.39 15.18; C138 -3.72 3.29 16.55; H139 -4.80 3.09 16.69; H140 -3.26 2.73 17.35; H141 -3.64 4.35 16.79"}, "run_times": ["search for low forms with the learned potential PET-MAD and D3(BJ), 2 runs (135 to 138 atoms): 1,459 to 2,183 s each on 16 vCPUs (AMD EPYC).", "r²SCAN+rVV10 relaxation, with the learned potential PET-MAD choosing the steps, 15 runs (132 to 145 atoms): 43 to 488 s each on 16 vCPUs (AMD EPYC, Intel Xeon).", "r²SCAN+rVV10 single point, with a search for lower electronic states, 15 runs (132 to 145 atoms): 85 to 540 s each on 16 vCPUs (AMD EPYC, AMD EPYC 9755, Intel Xeon).", "search for a molecule's low forms with the learned potential OrbMol-v2, 2 runs (7 to 10 atoms): 16 to 21 s each on 8 vCPUs (AMD EPYC).", "search for the step's paths with the learned potential PET-MAD and D3(BJ), 2 runs (145 atoms): 8,493 to 9,009 s each on 16 vCPUs (AMD EPYC, Intel Xeon).", "r²SCAN+rVV10 relaxation of a molecule in the DFT code, with the learned potential PET-MAD choosing the steps, 3 runs (7 to 10 atoms): 19 to 64 s each on 8 vCPUs (AMD EPYC, Intel Xeon).", "r²SCAN+rVV10 single point of a molecule in the DFT code, with a search for lower electronic states, 5 runs (7 to 10 atoms): 25 to 54 s each on 8 vCPUs (AMD EPYC, AMD EPYC 9755).", "r²SCAN+rVV10 search for saddles and their ends in the DFT code, with the learned potential PET-MAD choosing the steps, 2 runs (145 atoms): 10,653 to 14,436 s each on 16 vCPUs (AMD EPYC, Intel Xeon).", "search for the lowest product with the learned potential PET-MAD and D3(BJ) (145 atoms): 419 s on 16 vCPUs (Intel Xeon).", "rev-vdW-DF2 single point of a molecule in the DFT code, with a search for lower electronic states, 4 runs (7 to 10 atoms): 18 to 37 s each on 8 vCPUs (AMD EPYC).", "RPBE single point of a molecule in the DFT code, with a search for lower electronic states, 4 runs (7 to 10 atoms): 11 to 24 s each on 8 vCPUs (AMD EPYC).", "HSE06-D3(BJ) single point of a molecule in the DFT code, with a search for lower electronic states, 4 runs (7 to 10 atoms): 32 to 42 s each on 8 vCPUs (AMD EPYC).", "ωB97M-V single point of a molecule in the DFT code, with a search for lower electronic states, 2 runs (7 to 10 atoms): 50 to 94 s each on 8 vCPUs (AMD EPYC).", "rev-vdW-DF2 single point, with a search for lower electronic states, 7 runs (132 to 145 atoms): 47 to 176 s each on 16 vCPUs (AMD EPYC, Intel Xeon, Intel Xeon 6975P-C).", "RPBE single point, with a search for lower electronic states, 7 runs (132 to 145 atoms): 34 to 177 s each on 16 vCPUs (AMD EPYC, Intel Xeon).", "HSE06-D3(BJ) single point, with a search for lower electronic states, 4 runs (135 to 145 atoms): 28 to 36 s each on one H100.", "ωB97M-V single point, with a search for lower electronic states, 4 runs (135 to 145 atoms): 43 to 66 s each on one H100.", "r²SCAN+rVV10 force constants by finite differences in the DFT code, 4 runs (135 to 145 atoms): 311 to 1,571 s each on 16 vCPUs (AMD EPYC, AMD EPYC 9755, Intel Xeon 6975P-C).", "r²SCAN+rVV10 force constants by finite differences in the DFT code, 2 runs (7 to 10 atoms): 228 to 241 s each on 8 vCPUs (AMD EPYC).", "HSE06-D3(BJ) single point, with a search for lower electronic states, 3 runs (132 to 138 atoms): 19 to 31 s each on one H200.", "ωB97M-V single point, with a search for lower electronic states, 3 runs (132 to 138 atoms): 46 to 62 s each on one H200.", "r²SCAN+rVV10 relaxation of a molecule in the DFT code, with the learned potential OrbMol-v2 choosing the steps, 2 runs (7 to 10 atoms): 19 to 20 s each on 16 vCPUs (AMD EPYC).", "a run of the DFT code that needed more memory, 2 runs (7 to 10 atoms): 33 to 47 s each on 8 vCPUs (AMD EPYC).", "ωB97M-V single point of a molecule in the DFT code, with a search for lower electronic states, 2 runs (7 to 10 atoms): 16 to 17 s each on one H200."]}